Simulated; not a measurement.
{"property": "formation energy and charge levels of a defect in a 2D semiconductor or insulator", "host": "monolayer h-BN (honeycomb)", "formula": "BN", "defect": "In on a site of B beside O on a site of N", "symbol": "In_B–O_N", "series": ["Atoms on a site of B, beside O on a site of N, in monolayer h-BN, with what is put in changing", "Monolayers with In on the site of a cation beside O on the site of an anion, with the host changing"], "method": "Plane-wave PAW DFT in our DFT code, on a free-standing monolayer that repeats only in its plane, with no symmetry and no vibrations. r²SCAN+rVV10 made 73 rough relaxations in a cell of 50 sites at one k-point, from different sites, remade bonds, random moves and net spins, and from the lowest neutral shapes among 120 relaxations in a learned potential. The search had no starts from the learned potential PET-MAD. In 3,051 other cases its starts gave a neutral form over 0.1 eV (4% of a typical gap) below the other first starts' in 1.0%, and such a form of another defect in 2.4%. That test covered only neutral states. r²SCAN+rVV10 relaxed the lowest few at each charge in the main cell of 162 sites at Γ, and HSE06, which has no dispersion here, relaxed the lowest few of those, and each charge's shape at the next. r²SCAN+rVV10 also tried HSE06's lowest. rev-vdW-DF2 relaxed only r²SCAN+rVV10's lowest, or failing that HSE06's. Each of these three functionals has its own lattice, which is held. Forces were brought under 0.025 eV/Å. The charges from −2 to +2 were tried. The screened hybrid is a single point on HSE06's structure. It is r²SCAN with a share of exact exchange that follows the sheet's calculated screening, from 18% at short range to 100% at long range. Spin–orbit coupling is only in the values that name it, which are single points with any moment along the normal. Each listed charge's lowest state in the main cell was tested by our DFT code's search for lower electronic states. A charged cell is corrected to a lone defect by our own form of the dielectric-slab correction (after Komsa and others, Phys. Rev. X 4, 031044), with r²SCAN+rVV10's static polarisabilities and the far atoms' potentials.", "lab_check_and_known_error": "This kind missed its lab check for levels, sites and ionisation energies, and passed it for the type of doping. The levels were measured by tunnelling in Mo and W dichalcogenides on substrates, while these sheets are free, and are themselves uncertain by 0.1 to 0.35 eV. With spin–orbit shifts added, HSE06's one-electron levels missed 21 measured depths by 0.30 eV on average (14% of the gap, against a mark of 10%), mostly by being shallower, and ordered 87% of clearly different pairs rightly. Its charge transition levels missed 12 by 0.29 eV (15%), the screened hybrid's by 0.27 (14%), and both ordered only 55% rightly. HSE06 had the measured type of doping in 24 of 26 cases, and the site, shape or spin in 10 of 14, some of them measured on thicker crystals, and two hosts' ionisation energies missed by 3% on average. Before doubtful measurements were set aside those were 25 of 29, 10 of 15 and, for three hosts, 6%. No formation energy was checked against a measurement. In r²SCAN+rVV10, and mostly in Mo and W dichalcogenides, a cell about twice as large moved formation energies and levels by 0.02 eV on average (under 1% of the mean energy or gap), though a shallow carrier's can move by 0.2. In that functional VASP repeated 49 formation energies to 0.02 eV on average (0.7% of their mean size), and 99 levels to under 0.01 eV (0.3% of the gap). In 59 cases from across this kind, a search with three times the starts found an HSE06 state that was over 0.1 eV lower (4% of a typical gap) at 10 of 195 charges, by up to 0.85 eV, though at none in a Mo or W dichalcogenide.", "definitions": "A defect counts as named while its guests stay near their sites and no other atom leaves its own by most of a bond. Other defects of the same atoms, such as swaps, weren't searched in full. Charge transition levels are thermodynamic, between the lowest shapes and spins found at each charge, and include the weakly screened energy of charging a sheet in vacuum. Of the band gaps, only the screened hybrid's and G₀W₀'s have that energy too, so a level just beyond another method's edge (a negative depth) can be inside a free sheet's gap. The screened hybrid's depths can be a few tenths of an eV too large, as its gap is mostly wider than G₀W₀'s and lacks spin–orbit coupling. A substrate or a dielectric would narrow the gap, and make donors and acceptors shallower. A carrier spreads over the cell if its mean weight on the outer half of the atoms is over 60% of that on all. A charge that is only such a carrier isn't counted, and a method that doesn't hold a charge has no value for its levels. A defect that is positive at mid-gap acts as a donor, and one that is negative as an acceptor, while a neutral one may still be a deep trap. There two charges are given where a level lies within 0.1 eV, and a neutral defect's spread carrier counts as given up. The screening length is 2π times the in-plane polarisability. One-electron levels are Kohn–Sham eigenvalues above that method's valence band, aligned by the far atoms with no charge correction. They're among the ten bands on either side of the last filled one, less those that spread over the cell. Without spin or spin–orbit coupling each holds two electrons. HSE06's solid reservoirs have r²SCAN+rVV10's cells, which are scaled to its own minimum unless they hold layers, chains or molecules. In a limit that is rich in one of the host's elements, the monolayer sets the other's, and no further compound is considered. A method in which the monolayer is unstable against its elements has no such limits. Heights count from the bent sheet, and nearest atoms are in Å from the defect's middle, with z along the normal. Moments are Hirshfeld's. A small v is a vacancy.", "notes": ["The bottom of this sheet's conduction band is a weakly bound state near the vacuum level, so depths from it are less sure.", "In_B–O_N(+1) is counted, in r²SCAN+rVV10 and the runs that start from it, with a net spin of 2 μB.", "In_B–O_N(+1) bends or strains the whole cell, so its energy depends on the cell's size.", "In_B–O_N(-1) bends or strains the whole cell, so its energy depends on the cell's size.", "At the charge +2, r²SCAN+rVV10 didn't hold a further hole at the defect.", "In r²SCAN+rVV10 the level to the charge -2 lies well inside the conduction band, and isn't listed.", "In HSE06 the charge +1 is stable over less than 0.15 eV, which is within the method's error."], "host_values": {"lattice_constants_Å": {"HSE06": [2.495], "r²SCAN+rVV10": [2.499], "rev-vdW-DF2": [2.509]}, "bonds_in_HSE06_Å": {"B–N": [1.44]}, "band_gap_eV": {"HSE06": 5.67, "screened hybrid": 7.72, "r²SCAN+rVV10": 5.21, "rev-vdW-DF2": 4.36, "r²SCAN+rVV10 with spin–orbit coupling": 5.21, "G₀W₀ from r²SCAN, on HSE06's structure": 7.34}, "valence_band_from_the_vacuum_eV": {"HSE06": -6.57, "screened hybrid": -7.85, "r²SCAN+rVV10": -6.04, "rev-vdW-DF2": -5.97, "r²SCAN+rVV10 with spin–orbit coupling": -6.04}, "static_screening_length_in_r²SCAN+rVV10_Å": 8.6, "formation_energy_eV_per_formula_unit": {"HSE06": -2.67, "r²SCAN+rVV10": -2.69, "rev-vdW-DF2": -2.55}}, "formation_energy_when_neutral_eV": {"caution": "Some of these results are doubtful; see the notes after them.", "from solid In (I4/mmm), O₂ gas, α-B and N₂ gas": {"HSE06": 3.58, "r²SCAN+rVV10": 3.34, "rev-vdW-DF2": 3.38}, "on the two limits": "They are lower bounds, since a guest's own compounds with the host's elements may form first, which can raise them by several eV.", "B-rich, with In from solid In (I4/mmm) and O from O₂ gas": {"HSE06": 0.91, "r²SCAN+rVV10": 0.65, "rev-vdW-DF2": 0.83}, "N-rich, with In from solid In (I4/mmm) and O from O₂ gas": {"HSE06": 0.91, "r²SCAN+rVV10": 0.65, "rev-vdW-DF2": 0.83}, "notes_on_the_results": {"caution": ["The defect bends or strains the whole cell, so its energies depend on the cell's size, and a substrate would change them."]}}, "energy_to_part_it_into_its_two_neutral_defects_eV": {"HSE06": 4.83, "r²SCAN+rVV10": 4.79, "rev-vdW-DF2": 4.6}, "charge_with_the_Fermi_level_at_mid_gap": {"HSE06": "0", "screened hybrid": "0", "r²SCAN+rVV10": "0", "rev-vdW-DF2": "0"}, "charges_stable_within_the_gap": {"HSE06": [1, 0, -1], "screened hybrid": [1, 0, -1]}, "charge_transition_levels": [{"transition": "(+1/0)", "caution": "Some of these results are doubtful; see the notes after them.", "from_the_vacuum_eV": {"HSE06": -6.52, "screened hybrid": -6.72, "r²SCAN+rVV10": -6.48, "rev-vdW-DF2": -6.45, "r²SCAN+rVV10 with spin–orbit coupling": -6.49}, "above_the_valence_band_eV": {"HSE06": 0.05, "screened hybrid": 1.13, "r²SCAN+rVV10": -0.44, "rev-vdW-DF2": -0.47, "r²SCAN+rVV10 with spin–orbit coupling": -0.45}, "below_the_conduction_band_eV": {"HSE06": 5.62, "screened hybrid": 6.59, "r²SCAN+rVV10": 5.65, "rev-vdW-DF2": 4.83, "r²SCAN+rVV10 with spin–orbit coupling": 5.65}, "notes_on_the_results": {"caution": ["At the charge +1, r²SCAN+rVV10 has another shape or spin than HSE06, and rev-vdW-DF2 starts from that."]}}, {"transition": "(0/-1)", "from_the_vacuum_eV": {"HSE06": -3.26, "screened hybrid": -3.25, "r²SCAN+rVV10": -3.26, "rev-vdW-DF2": -3.64, "r²SCAN+rVV10 with spin–orbit coupling": -3.26}, "above_the_valence_band_eV": {"HSE06": 3.31, "screened hybrid": 4.6, "r²SCAN+rVV10": 2.78, "rev-vdW-DF2": 2.34, "r²SCAN+rVV10 with spin–orbit coupling": 2.78}, "below_the_conduction_band_eV": {"HSE06": 2.36, "screened hybrid": 3.12, "r²SCAN+rVV10": 2.43, "rev-vdW-DF2": 2.03, "r²SCAN+rVV10 with spin–orbit coupling": 2.43}}], "agreement_of_the_methods": "HSE06, r²SCAN+rVV10 and rev-vdW-DF2 agree on the sign of the formation energy from the elements, and span 0.24 eV, or 7% of the largest. HSE06, screened hybrid, r²SCAN+rVV10 and rev-vdW-DF2 agree on its charge at mid-gap. From the vacuum, the 4 functionals' (+1/0) levels span 0.27 eV, or 5% of HSE06's gap. From the vacuum, the 4 functionals' (0/-1) levels span 0.39 eV, or 7% of HSE06's gap.", "states": [{"charge": 1, "method": "HSE06", "net_spin_μB": 0, "structure": "One In lies 1.23 Å along the normal and 0.05 Å sideways from a site of B, with 2 N at 1.95 Å and 1 O at 2.09 Å. One O lies 0.30 Å along the normal and 0.22 Å sideways from a site of N, with 2 B at 1.44 Å and 1 In at 2.09 Å. The two sites are 1.44 Å apart. The sheet bends by 1.0 Å across the cell. The In and the O are 2.09 Å apart.", "Bader_charges_e": ["In +1.68", "O -1.58"], "one_electron_levels_in_the_gap_eV": {"HSE06": ["1.15: empty, 65% on In, 23% on N, 6% on B, 5% on O", "5.08: empty, 34% on B, 32% on In, 25% on N, 8% on O", "5.29: empty, 66% on B, 24% on N, 5% on In, 5% on O", "5.49: empty, 67% on B, 23% on N, 6% on O", "5.63 (×2): empty, 52% on B, 38% on N, 8% on In"], "r²SCAN+rVV10 with spin–orbit coupling": ["0.08: empty", "1.27: empty", "4.27: empty", "4.71 (×2): empty", "4.92: empty", "5.10: empty", "5.15 (×3): empty"]}, "charge_correction_eV": 0.97, "nearest_atoms": ["In 0.00 -0.58 -2.14", "O 0.00 1.12 -0.93", "B -1.29 1.70 -0.66", "B 1.29 1.70 -0.65", "N 1.58 -1.40 -1.34", "N -1.58 -1.41 -1.35", "N -1.26 3.08 -0.39", "N 1.26 3.08 -0.39", "N 2.49 0.90 -0.69", "N -2.49 0.90 -0.70", "B 2.61 -0.57 -0.81", "B -2.61 -0.57 -0.82", "B 0.00 3.81 -0.32", "B 1.33 -2.77 -0.92", "B -1.33 -2.77 -0.93"], "next_states_found": [{"higher_by_eV": {"HSE06": 0.34}, "net_spin_μB": 2, "structure": "One In lies 1.67 Å along the normal from a site of B, with 2 N at 2.08 and 2.14 Å and 1 O at 2.27 Å. One O lies 0.28 Å along the normal and 0.18 Å sideways from a site of N, with 2 B at 1.42 Å and 1 In at 2.27 Å. The two sites are 1.44 Å apart. The sheet bends by 0.7 Å across the cell. The In and the O are 2.27 Å apart."}]}, {"charge": 0, "method": "HSE06", "net_spin_μB": 1, "structure": "One In lies 1.56 Å along the normal from a site of B, with 2 N at 2.06 Å and 1 O at 2.28 Å. One O lies 0.18 Å along the normal and 0.17 Å sideways from a site of N, with 2 B at 1.41 Å and 1 In at 2.28 Å. The two sites are 1.44 Å apart. The sheet bends by 0.9 Å across the cell. The In and the O are 2.28 Å apart.", "largest_moments_μB": ["In 0.74", "N 0.08", "N 0.08"], "Bader_charges_e": ["In +1.19", "O -1.62"], "one_electron_levels_in_the_gap_eV": {"HSE06": ["0.23: up, filled, 84% on N, 14% on B", "0.64: up, filled, 61% on In, 29% on N, 7% on B", "5.38: up, empty, 46% on In, 25% on B, 22% on N, 6% on O", "0.07: down, filled, 88% on N, 11% on B", "0.28: down, filled, 83% on N, 14% on B", "2.73: down, empty, 70% on In, 19% on N, 7% on B"], "r²SCAN+rVV10 with spin–orbit coupling": ["0.09: filled", "0.31: filled", "0.37: filled", "0.41: filled", "1.99: empty", "4.73: empty", "5.08: empty", "5.13: empty", "5.20: empty"]}, "nearest_atoms": ["In 0.00 -0.53 -2.33", "O 0.00 1.07 -0.70", "B -1.26 1.67 -0.51", "B 1.26 1.67 -0.52", "N -1.46 -1.36 -1.14", "N 1.46 -1.36 -1.16", "N 1.26 3.08 -0.30", "N -1.25 3.08 -0.28", "N -2.48 0.90 -0.56", "N 2.48 0.90 -0.58", "B -2.54 -0.58 -0.68", "B 2.55 -0.58 -0.70", "B -1.30 -2.73 -0.79", "B 1.30 -2.73 -0.79", "B 0.00 3.80 -0.23", "N 0.00 -3.43 -0.78"]}, {"charge": -1, "method": "HSE06", "net_spin_μB": 0, "structure": "One In lies 1.87 Å along the normal and 0.05 Å sideways from a site of B, with 2 N at 2.21 Å. One O lies 0.13 Å sideways from a site of N, with 2 B at 1.38 Å. The two sites are 1.44 Å apart. The sheet bends by 0.8 Å across the cell. The In and the O are 2.62 Å apart.", "Bader_charges_e": ["In +0.60", "O -1.64"], "one_electron_levels_in_the_gap_eV": {"HSE06": ["0.18: filled, 85% on N, 14% on B", "0.30: filled, 83% on N, 13% on B", "1.05: filled, 81% on N, 14% on B", "1.64: filled, 80% on N, 17% on B", "2.54: filled, 70% on In, 21% on N, 7% on B"], "r²SCAN+rVV10 with spin–orbit coupling": ["0.19 (×2): filled", "0.33 (×2): filled", "1.08 (×2): filled", "1.72 (×2): filled", "2.29 (×2): filled"]}, "charge_correction_eV": 0.96, "nearest_atoms": ["In 0.00 -0.49 -2.56", "O 0.00 1.03 -0.43", "B -1.24 1.64 -0.38", "B 1.24 1.64 -0.38", "N -1.41 -1.32 -1.07", "N 1.41 -1.32 -1.07", "N 1.25 3.08 -0.22", "N -1.25 3.08 -0.23", "N 2.47 0.90 -0.45", "N -2.47 0.90 -0.45", "B -2.50 -0.59 -0.62", "B 2.50 -0.59 -0.61", "B 1.29 -2.69 -0.75", "B -1.29 -2.69 -0.75", "B 0.00 3.79 -0.18", "N 0.00 -3.42 -0.74"]}], "lowest_neutral_shapes_of_the_search": [{"method": "r²SCAN+rVV10, roughly, in the small cell", "above_the_lowest_eV": 0.0, "net_spin_μB": 1, "structure": "One In lies 1.55 Å along the normal and 0.06 Å sideways from a site of B, with 2 N at 2.06 Å and 1 O at 2.26 Å. One O lies 0.12 Å along the normal and 0.15 Å sideways from a site of N, with 2 B at 1.41 Å and 1 In at 2.26 Å. The two sites are 1.44 Å apart. The sheet bends by 0.6 Å across the cell. The In and the O are 2.26 Å apart."}, {"method": "r²SCAN+rVV10, roughly, in the small cell", "above_the_lowest_eV": 0.6, "net_spin_μB": 1, "structure": "One In lies 1.98 Å along the normal from a site of B, with 2 N at 2.31 and 2.33 Å. One O lies 0.10 Å along the normal and 0.14 Å sideways from a site of N, with 2 B at 1.39 Å. The two sites are 1.44 Å apart. The sheet bends by 0.3 Å across the cell. The In and the O are 2.58 Å apart."}], "run_times": ["r²SCAN+rVV10 single point in our DFT code (50 atoms): 9 s on 4 vCPUs (AMD EPYC).", "r²SCAN+rVV10 rough relaxations of the search, up to eight in turn, in our DFT code, 17 runs (50 atoms): 28 to 2,527 s each on 4 vCPUs (AMD EPYC, AMD EPYC 9755).", "relaxations with a learned potential, and not DFT (50 atoms): 11 s on one shared H100.", "r²SCAN+rVV10 single point in our DFT code, 5 runs (162 atoms): 28 to 158 s each on 16 vCPUs (AMD EPYC, AMD EPYC 9755, Intel Xeon 6975P-C).", "r²SCAN+rVV10 relaxation in our DFT code, 7 runs (162 atoms): 140 to 1,094 s each on 16 vCPUs (AMD EPYC 9755, Intel Xeon 6975P-C).", "HSE06 single point in our DFT code (162 atoms): 16 s on one H200.", "HSE06 relaxation in our DFT code, 8 runs (162 atoms): 17 to 43 s each on one H100.", "HSE06 search for a lower electronic state in our DFT code, 3 runs (162 atoms): 33 to 36 s each on one H100.", "r²SCAN+rVV10 search for a lower electronic state in our DFT code, 4 runs (162 atoms): 137 to 267 s each on 16 vCPUs (AMD EPYC 9755, Intel Xeon 6975P-C).", "screened hybrid single point in our DFT code (162 atoms): 33 s on one H200.", "screened hybrid single point with a search for a lower electronic state in our DFT code, 3 runs (162 atoms): 36 to 94 s each on one H100.", "rev-vdW-DF2 single point in our DFT code (162 atoms): 27 s on 16 vCPUs (AMD EPYC).", "rev-vdW-DF2 relaxation with a search for a lower electronic state in our DFT code, 3 runs (162 atoms): 155 to 326 s each on 16 vCPUs (AMD EPYC 9755).", "r²SCAN+rVV10 spin–orbit single point in our DFT code (162 atoms): 14 s on one H200.", "r²SCAN+rVV10 spin–orbit single point with a search for a lower electronic state in our DFT code, 3 runs (162 atoms): 12 to 39 s each on one H100."]}